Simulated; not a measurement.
{"formula": "MgMnSnCl6", "space_group": "P-31c", "property": "relaxed structure and formation energy", "method": {"name": "r²SCAN+U+rVV10 (U = 1.7 eV on Mn)", "program": "dft", "known_error": "On oxides and halides with a U in our tests, it missed measured formation enthalpies by 0.03 eV per atom and volumes by 2% on average. Its competing phases and elements may have used any of our builds. Put on one zero, their energies agreed within 0.13 meV per atom in nine of ten, but about one magnetic run in fifty ended in another state."}, "notes": ["A learned potential took the relaxation's first steps, and DFT finished it. No distortion of lower symmetry was looked for, except any that an order of spins or orbitals brings, so the crystal may be unstable against one.", "The values with spin–orbit coupling rest on a further run, with no atom moved and the spins started along c. All the others leave it out.", "The hull is built from a list of measured and predicted phases of these elements, in the same method. Most of those were relaxed by a learned potential and then loosely by DFT, which in a few left the potential's cell as it was.", "The energies of the metals with a U, and of O₂, F₂ and Cl₂, each have a shift that is fitted to measured formation enthalpies.", "Through its 6 Cl, Mg shares edges with 3 Mn, and corners with 6 Sn. Through its 6 Cl, Mn shares edges with 3 Mg, and corners with 6 Sn. Through its 6 Cl, Sn shares corners with 6 Mg and 6 Mn.", "The formation energy is relative to hcp Mg, Mn's fitted energy, grey Sn and Cl₂'s fitted energy.", "Our list of phases has no other structure of this formula, so none was compared.", "In our tests on five chlorides and bromides, the gap in r²SCAN with a U was up to 1.5 eV too narrow.", "With spin–orbit coupling a gap in r²SCAN+U+rVV10 is usually too narrow, so it needn't be nearer the real one than the gap without.", "r²SCAN+U+rVV10 can choose the wrong magnetic order, or give one to a crystal that really has none."], "values": {"formation_energy_eV_per_atom": -1.619, "energy_above_hull_meV_per_atom": 26, "band_gap_eV": 3.55, "gap_is_direct": true, "least_direct_gap_eV": 3.55, "density_g_per_cm3": 3.09, "volume_Å3_per_atom": 24.54, "magnetic_order": "antiferromagnetic", "kind_of_order_is_decided_in_this_method": true, "net_moment_μB_per_formula_unit": 0.0, "formation_energy_with_spin_orbit_eV_per_atom": -1.615, "band_gap_with_spin_orbit_eV": 3.34, "dimensions_of_bonding": 3, "is_polar": false, "nearest_neighbours_Å": {"Mg–Cl": 2.5, "Mn–Cl": 2.53, "Sn–Cl": 2.85}, "neighbours": {"Mg": "6 Cl at 2.50 Å [MgCl₆ octahedron, angles 85 to 94°]", "Mn": "6 Cl at 2.53 Å [MnCl₆ octahedron, angles 83 to 94°]", "Sn": "6 Cl at 2.85 Å [SnCl₆ octahedron]", "Cl": "1 Mg at 2.50 Å, 1 Mn at 2.53 Å and 1 Sn at 2.85 Å"}, "shortest_distances_of_other_pairs_Å": {"Mg–Mn": 3.74}, "lowest_mixture_of_other_formulas": [{"formula": "MgCl2", "space_group": "R-3m", "share_of_atoms": 0.333, "formation_energy_eV_per_atom": -2.155, "structure_is_from": "the Materials Project"}, {"formula": "MnCl2", "space_group": "R-3m", "share_of_atoms": 0.333, "formation_energy_eV_per_atom": -1.635, "structure_is_from": "the Materials Project"}, {"formula": "SnCl2", "space_group": "Pnma", "share_of_atoms": 0.333, "formation_energy_eV_per_atom": -1.144, "structure_is_from": "the Materials Project"}], "energy_above_that_mixture_meV_per_atom": 26}, "structure": {"cell": {"a": 6.478, "c": 12.157}, "sites": [["Mg", "2c", "1/3", "2/3", 0.25], ["Mn", "2d", "2/3", "1/3", 0.25], ["Sn", "2b", 0, 0, 0], ["Cl", "12i", 0.0039, 0.363, 0.1332]], "relaxed_in": "r²SCAN+U+rVV10 (U = 1.7 eV on Mn)", "before_relaxation": {"source": "a calculated one from the Alexandria database", "space_group": "P-31c", "cell": {"a": 6.534, "c": 12.397}, "sites": [["Mg", "2c", "1/3", "2/3", 0.25], ["Mn", "2d", "2/3", "1/3", 0.25], ["Sn", "2b", 0, 0, 0], ["Cl", "12i", 0.0012, 0.3606, 0.1354]]}}, "notes_on_the_results": {"notes": ["The lowest orders that were compared lie within 1 meV per magnetic atom of each other, so in this method the crystal would order only below about 10 K, if at all, unless other pairs of spins couple more strongly.", "Occupations of the d shells' natural orbitals, out of 1 for each spin, with U = 1.7 eV on Mn: Mn, majority 1.00 × 3, 0.99 × 2 and minority 0.09 × 2, 0.03 × 2, 0.02.", "The band gap is direct, at a point near k = (0.33, 0.33, 0.39). Here k is in the reciprocal axes of the conventional cell."]}, "run_times": {"relaxation_and_ground_state": ["The learned potential PET-OMat, first guess at the structure, which DFT may not use (18 atoms): 13 s on 4 vCPUs (Intel Xeon).", "r²SCAN+U+rVV10 single point, 4 runs (18 atoms, spin-polarised): from 18 s (18 k-points, light settings) to 28 s (32 k-points) on 4 vCPUs (Intel Xeon), summing to 90 s.", "r²SCAN+U+rVV10 single point, 6 runs (spin-polarised): from 16 s (36 atoms, 9 k-points, light settings) to 28 s (18 atoms, 108 k-points) on 16 vCPUs (Intel Xeon), summing to 2.2 min.", "r²SCAN+U+rVV10 relaxation (18 atoms, 32 k-points, spin-polarised, 6 steps): 32 s on 16 vCPUs (Intel Xeon).", "r²SCAN+U+rVV10 single point with band energies, 3 runs (18 atoms, spin-polarised): from 6 s (18 k-points, bands at 11 k-points) to 33 s (108 k-points, bands at 19 k-points) on 16 vCPUs, summing to 71 s.", "r²SCAN+U+rVV10+SOC single point with band energies, 2 runs (18 atoms, 18 k-points): 24 s (bands at 11 k-points) and 34 s (with a search for the band edges over many further k-points) on 16 vCPUs.", "Together these used 85 vCPU-minutes."]}}